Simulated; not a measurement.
{"formula": "RbKTeO3", "space_group": "P-3", "property": "band gap", "method": {"name": "HSE06, without phonons or spin–orbit coupling, but for the values that name the coupling", "program": "dft", "known_error": "In our tests on crystals other than halides to which it gave 4 to 6 eV, HSE06 missed 14 measured band gaps by 0.4 eV on average, nearly always too narrow, and 28 edges of absorption by as much, either way."}, "notes": ["HSE06's band edges were sought on its k-mesh, at points where the ground state's bands lie at or near their edges, and where its own levels pointed to a narrower gap. So a place that symmetry doesn't fix is usually taken from those bands, and is only rough.", "The change that spin–orbit coupling makes to the gap is from HSE06 made self-consistent with it.", "Coordinates of k are in the reciprocal axes of the conventional cell."], "structure": {"cell": {"a": 6.367, "c": 7.277}, "sites": [["Rb", "2d", "1/3", "2/3", 0.1302], ["K", "1a", 0, 0, 0], ["K", "1b", 0, 0, 0.5], ["Te", "2d", "1/3", "2/3", 0.6469], ["O", "6g", 0.1355, 0.3723, 0.7634]], "relaxed_in": "r²SCAN", "starting_structure": "a calculated one, made by putting other elements into a structure from the Materials Project or the Crystallography Open Database and relaxing it with the learned potential PET-OMat"}, "values": {"band_gap_eV": 4.75, "gap_type": "indirect", "valence_top_at": "A", "conduction_bottom_at": "near k = (0.33, 0.34, 0.16)", "least_direct_gap_eV": 4.93, "least_direct_gap_at": "near k = (0.33, 0.33, 0.25)", "band_gap_with_spin_orbit_eV": 4.75, "least_direct_gap_with_spin_orbit_eV": 4.93}, "ground_state": {"method": "r²SCAN", "program": "dft", "energy_above_hull_meV_per_atom": 0, "band_gap_eV": 3.91, "band_gap_with_spin_orbit_eV": 3.9, "magnetic_order": "none"}, "run_times": {"this_property": ["HSE06 single point with band energies, 2 runs (12 atoms, 18 k-points): 15 s (bands at 2 k-points) and 22 s (bands at 4 k-points) on 16 vCPUs (Intel Xeon).", "HSE06+SOC single point with band energies (12 atoms, 18 k-points, bands at 2 k-points): 2.4 min on 16 vCPUs (Intel Xeon).", "Together these used 49 vCPU-minutes."]}}